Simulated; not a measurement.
{"series": "On CuCl₂(001), one Cu atom takes one CF₃COO after another", "what_changes": "their number", "about": "These values are gathered from the members' own records, and the series may have further members that aren't given here. A pair of members is compared in the methods that have both. The methods disagree on it if two put it in opposite orders, each by more than any stated margin, and it's otherwise too close to tell if one is within that margin. Signs are counted likewise. A percentage is null where the mean size is within the margin. Agreement between methods doesn't show that they're right.", "quantities": [{"quantity": "the energy to take up the last ligand from its acid, in eV", "methods_and_checks": ["A model of a step in thermal atomic layer etching. Materials and reagents are varied systematically, so this pair needn't be a known or workable etch. Each value is the energy of its equation's right side less the left, so a large positive one is a very unfavourable step. What isn't in square brackets is a gas. Each gas is the one written molecule, though some would condense or form dimers, as those of Al and Ga do strongly. Plane-wave PAW DFT, with no zero-point terms. Learned potentials proposed the structures, r²SCAN+rVV10 converged them, and any other method is a single point on those. RPBE has no dispersion term, so can put a state that dispersion binds, as it does a large adsorbed molecule, far too high. This sort missed our check against the temperatures at which chlorosilanes and TiCl₄ begin to etch fluoride powders, which tests only an order. Over 17 cases, the energy of an atom's whole removal from one flat face in r²SCAN+rVV10 put 28 of 38 like pairs (74%) in the measured order, where the mark was 75% and chance gives 50%. Those cases rest on seven slabs, and no other ligand or sort of surface was tested. With two or more ligands on the atom, one search alone can miss a far lower form. "], "members": [{"member": "1", "note": "[surface] + CF₃COOH → [Cu with 1 CF₃COO] + HCl. RPBE and rev-vdW-DF2 are less sure here.", "r²SCAN+rVV10": 0.6, "HSE06-D3(BJ)": 0.78, "rev-vdW-DF2": 0.7, "RPBE": 1.18}, {"member": "2", "note": "[Cu with 1 CF₃COO] + CF₃COOH → [Cu with 2 CF₃COO] + HCl. RPBE and rev-vdW-DF2 are less sure here.", "r²SCAN+rVV10": 0.42, "HSE06-D3(BJ)": 0.65, "rev-vdW-DF2": 0.56, "RPBE": 1.07}], "agreement": {"margin": 0.03, "all methods but RPBE": {"on_each_member's_sign": {"agree": 2, "disagree": 0}, "on_each_pair's_order": {"agree": 1, "disagree": 0}}, "all methods": {"on_each_member's_sign": {"agree": 2, "disagree": 0}, "on_each_pair's_order": {"agree": 1, "disagree": 0}}, "HSE06-D3(BJ) against r²SCAN+rVV10": {"on_each_member's_sign": {"agree": 2, "disagree": 0}, "on_each_pair's_order": {"agree": 1, "disagree": 0}, "mean_difference": 0.205, "mean_absolute_difference_as_percent_of_the_mean_size": 40.2, "mean_absolute_difference_in_changes_between_members_as_percent_of_their_mean_size": 27.8}, "rev-vdW-DF2 against r²SCAN+rVV10": {"on_each_member's_sign": {"agree": 2, "disagree": 0}, "on_each_pair's_order": {"agree": 1, "disagree": 0}, "mean_difference": 0.12, "mean_absolute_difference_as_percent_of_the_mean_size": 23.5, "mean_absolute_difference_in_changes_between_members_as_percent_of_their_mean_size": 22.2}, "RPBE against r²SCAN+rVV10": {"on_each_member's_sign": {"agree": 2, "disagree": 0}, "on_each_pair's_order": {"agree": 1, "disagree": 0}, "mean_difference": 0.615, "mean_absolute_difference_as_percent_of_the_mean_size": 120.6, "mean_absolute_difference_in_changes_between_members_as_percent_of_their_mean_size": 38.9}}}, {"quantity": "the energy for the atom to leave with its ligands, in eV", "methods_and_checks": ["A model of a step in thermal atomic layer etching. Materials and reagents are varied systematically, so this pair needn't be a known or workable etch. Each value is the energy of its equation's right side less the left, so a large positive one is a very unfavourable step. What isn't in square brackets is a gas. Each gas is the one written molecule, though some would condense or form dimers, as those of Al and Ga do strongly. Plane-wave PAW DFT, with no zero-point terms. Learned potentials proposed the structures, r²SCAN+rVV10 converged them, and any other method is a single point on those. RPBE has no dispersion term, so can put a state that dispersion binds, as it does a large adsorbed molecule, far too high. This sort missed our check against the temperatures at which chlorosilanes and TiCl₄ begin to etch fluoride powders, which tests only an order. Over 17 cases, the energy of an atom's whole removal from one flat face in r²SCAN+rVV10 put 28 of 38 like pairs (74%) in the measured order, where the mark was 75% and chance gives 50%. Those cases rest on seven slabs, and no other ligand or sort of surface was tested. With two or more ligands on the atom, one search alone can miss a far lower form. "], "members": [{"member": "1", "note": "[Cu with 1 CF₃COO] → [vacancy] + CuCl(CF₃COO). HSE06-D3(BJ), RPBE and rev-vdW-DF2 are less sure here.", "r²SCAN+rVV10": 3.07, "HSE06-D3(BJ)": 3.06, "rev-vdW-DF2": 2.34, "RPBE": 0.38}, {"member": "2", "note": "[Cu with 2 CF₃COO] → [vacancy] + Cu(CF₃COO)₂. HSE06-D3(BJ), RPBE and rev-vdW-DF2 are less sure here.", "r²SCAN+rVV10": 2.72, "HSE06-D3(BJ)": 2.52, "rev-vdW-DF2": 1.96, "RPBE": -0.41}], "agreement": {"margin": 0.03, "all methods but RPBE": {"on_each_member's_sign": {"agree": 2, "disagree": 0}, "on_each_pair's_order": {"agree": 1, "disagree": 0}}, "all methods": {"on_each_member's_sign": {"agree": 1, "disagree": 1}, "on_each_pair's_order": {"agree": 1, "disagree": 0}}, "HSE06-D3(BJ) against r²SCAN+rVV10": {"on_each_member's_sign": {"agree": 2, "disagree": 0}, "on_each_pair's_order": {"agree": 1, "disagree": 0}, "mean_difference": -0.105, "mean_absolute_difference_as_percent_of_the_mean_size": 3.6, "mean_absolute_difference_in_changes_between_members_as_percent_of_their_mean_size": 54.3}, "rev-vdW-DF2 against r²SCAN+rVV10": {"on_each_member's_sign": {"agree": 2, "disagree": 0}, "on_each_pair's_order": {"agree": 1, "disagree": 0}, "mean_difference": -0.745, "mean_absolute_difference_as_percent_of_the_mean_size": 25.7, "mean_absolute_difference_in_changes_between_members_as_percent_of_their_mean_size": 8.6}, "RPBE against r²SCAN+rVV10": {"on_each_member's_sign": {"agree": 1, "disagree": 1}, "on_each_pair's_order": {"agree": 1, "disagree": 0}, "mean_difference": -2.91, "mean_absolute_difference_as_percent_of_the_mean_size": 100.5, "mean_absolute_difference_in_changes_between_members_as_percent_of_their_mean_size": 125.7}}}, {"quantity": "the energy of the whole removal from this site, in eV", "methods_and_checks": ["A model of a step in thermal atomic layer etching. Materials and reagents are varied systematically, so this pair needn't be a known or workable etch. Each value is the energy of its equation's right side less the left, so a large positive one is a very unfavourable step. What isn't in square brackets is a gas. Each gas is the one written molecule, though some would condense or form dimers, as those of Al and Ga do strongly. Plane-wave PAW DFT, with no zero-point terms. Learned potentials proposed the structures, r²SCAN+rVV10 converged them, and any other method is a single point on those. RPBE has no dispersion term, so can put a state that dispersion binds, as it does a large adsorbed molecule, far too high. This sort missed our check against the temperatures at which chlorosilanes and TiCl₄ begin to etch fluoride powders, which tests only an order. Over 17 cases, the energy of an atom's whole removal from one flat face in r²SCAN+rVV10 put 28 of 38 like pairs (74%) in the measured order, where the mark was 75% and chance gives 50%. Those cases rest on seven slabs, and no other ligand or sort of surface was tested. With two or more ligands on the atom, one search alone can miss a far lower form. "], "members": [{"member": "1", "note": "[surface] + CF₃COOH → [vacancy] + CuCl(CF₃COO) + HCl. HSE06-D3(BJ), RPBE and rev-vdW-DF2 are less sure here.", "r²SCAN+rVV10": 3.67, "HSE06-D3(BJ)": 3.84, "rev-vdW-DF2": 3.03, "RPBE": 1.57}, {"member": "2", "note": "[surface] + 2 CF₃COOH → [vacancy] + Cu(CF₃COO)₂ + 2 HCl. HSE06-D3(BJ), RPBE and rev-vdW-DF2 are less sure here.", "r²SCAN+rVV10": 3.74, "HSE06-D3(BJ)": 3.95, "rev-vdW-DF2": 3.22, "RPBE": 1.84}], "agreement": {"margin": 0.03, "all methods but RPBE": {"on_each_member's_sign": {"agree": 2, "disagree": 0}, "on_each_pair's_order": {"agree": 1, "disagree": 0}}, "all methods": {"on_each_member's_sign": {"agree": 2, "disagree": 0}, "on_each_pair's_order": {"agree": 1, "disagree": 0}}, "HSE06-D3(BJ) against r²SCAN+rVV10": {"on_each_member's_sign": {"agree": 2, "disagree": 0}, "on_each_pair's_order": {"agree": 1, "disagree": 0}, "mean_difference": 0.19, "mean_absolute_difference_as_percent_of_the_mean_size": 5.1, "mean_absolute_difference_in_changes_between_members_as_percent_of_their_mean_size": 57.1}, "rev-vdW-DF2 against r²SCAN+rVV10": {"on_each_member's_sign": {"agree": 2, "disagree": 0}, "on_each_pair's_order": {"agree": 1, "disagree": 0}, "mean_difference": -0.58, "mean_absolute_difference_as_percent_of_the_mean_size": 15.7, "mean_absolute_difference_in_changes_between_members_as_percent_of_their_mean_size": 171.4}, "RPBE against r²SCAN+rVV10": {"on_each_member's_sign": {"agree": 2, "disagree": 0}, "on_each_pair's_order": {"agree": 1, "disagree": 0}, "mean_difference": -2.0, "mean_absolute_difference_as_percent_of_the_mean_size": 54.0, "mean_absolute_difference_in_changes_between_members_as_percent_of_their_mean_size": 285.7}}}, {"quantity": "the energy of the whole removal from the bulk crystal, in eV", "methods_and_checks": ["A model of a step in thermal atomic layer etching. Materials and reagents are varied systematically, so this pair needn't be a known or workable etch. Each value is the energy of its equation's right side less the left, so a large positive one is a very unfavourable step. What isn't in square brackets is a gas. Each gas is the one written molecule, though some would condense or form dimers, as those of Al and Ga do strongly. Plane-wave PAW DFT, with no zero-point terms. Learned potentials proposed the structures, r²SCAN+rVV10 converged them, and any other method is a single point on those. RPBE has no dispersion term, so can put a state that dispersion binds, as it does a large adsorbed molecule, far too high. This sort missed our check against the temperatures at which chlorosilanes and TiCl₄ begin to etch fluoride powders, which tests only an order. Over 17 cases, the energy of an atom's whole removal from one flat face in r²SCAN+rVV10 put 28 of 38 like pairs (74%) in the measured order, where the mark was 75% and chance gives 50%. Those cases rest on seven slabs, and no other ligand or sort of surface was tested. With two or more ligands on the atom, one search alone can miss a far lower form. "], "members": [{"member": "1", "note": "[Cu's share of the crystal] + CF₃COOH → CuCl(CF₃COO) + HCl.", "r²SCAN+rVV10": 2.12, "HSE06-D3(BJ)": 2.24, "rev-vdW-DF2": 1.8, "RPBE": 0.84}, {"member": "2", "note": "[Cu's share of the crystal] + 2 CF₃COOH → Cu(CF₃COO)₂ + 2 HCl.", "r²SCAN+rVV10": 2.19, "HSE06-D3(BJ)": 2.36, "rev-vdW-DF2": 2.0, "RPBE": 1.12}], "agreement": {"margin": 0.03, "all methods but RPBE": {"on_each_member's_sign": {"agree": 2, "disagree": 0}, "on_each_pair's_order": {"agree": 1, "disagree": 0}}, "all methods": {"on_each_member's_sign": {"agree": 2, "disagree": 0}, "on_each_pair's_order": {"agree": 1, "disagree": 0}}, "HSE06-D3(BJ) against r²SCAN+rVV10": {"on_each_member's_sign": {"agree": 2, "disagree": 0}, "on_each_pair's_order": {"agree": 1, "disagree": 0}, "mean_difference": 0.145, "mean_absolute_difference_as_percent_of_the_mean_size": 6.7, "mean_absolute_difference_in_changes_between_members_as_percent_of_their_mean_size": 71.4}, "rev-vdW-DF2 against r²SCAN+rVV10": {"on_each_member's_sign": {"agree": 2, "disagree": 0}, "on_each_pair's_order": {"agree": 1, "disagree": 0}, "mean_difference": -0.255, "mean_absolute_difference_as_percent_of_the_mean_size": 11.8, "mean_absolute_difference_in_changes_between_members_as_percent_of_their_mean_size": 185.7}, "RPBE against r²SCAN+rVV10": {"on_each_member's_sign": {"agree": 2, "disagree": 0}, "on_each_pair's_order": {"agree": 1, "disagree": 0}, "mean_difference": -1.18, "mean_absolute_difference_as_percent_of_the_mean_size": 54.5, "mean_absolute_difference_in_changes_between_members_as_percent_of_their_mean_size": 300.0}}}]}